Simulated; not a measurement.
{"formula": "PbTeO3", "space_group": "P4_1", "property": "point defect", "of": {"defect": "Ho on Pb's site"}, "method": {"name": "r²SCAN supercell at one k-point, searched from several starting structures in PBEsol, corrected for its size, and set against HSE06's band edges, with the 4f electrons of Ho held in the core, as many as Ho³⁺ has", "program": "VASP 6.6.1, with our DFT code for the band edges and the permittivity, and pydefect 0.10.1 for the correction", "known_error": "This sort of defect wasn't checked systematically, but donors' levels deeper than 0.1 eV were 0.4 eV from measured ones on average, and anion vacancies' 0.6 eV; any level at which the 4f shell of Ho gains or loses an electron is missing, and so is any charge that needs one; formation energies were 0.5 eV off for Schottky and Frenkel pairs, nearly all in halides, and a like calculation of neutral oxygen vacancies was 0.8 eV off."}, "notes": ["Charges from +1 to −1 were calculated, in a supercell of 80 atoms whose images lie 10.7 Å apart. There, at one mean-value k-point, away from Γ, VASP relaxed twelve defect structures with PBEsol, and then, with r²SCAN, the best at each charge that the defect held. A relaxation stops, often at its first step in the second functional, once it is predicted to gain under 4 meV more in the first or 8 meV in the second, and that gain is counted. One that runs out of steps may have up to 50 meV left. The size correction (after Kumagai and Oba) uses a static permittivity of 22 to 28 by axis.", "The 4f electrons of Ho are held in the core, so any band edge, level or trapping that they would bring is left out.", "The remaining notes are on the crystal's structure and ground state.", "The gap in r²SCAN is typically 20 to 30% too narrow, by our tests.", "With spin–orbit coupling a gap in r²SCAN is usually too narrow, so it needn't be nearer the real one than the gap without."], "caution": "Some of these results are doubtful; see the notes after them.", "values": {"host_band_gap_eV": 3.82, "stable_charges": [1, 0, -1], "transition_levels": [{"charges": "+1/0", "above_valence_band_eV": 3.21, "below_conduction_band_eV": 0.61, "kind": "electron localised at the defect"}, {"charges": "0/-1", "above_valence_band_eV": 3.31, "below_conduction_band_eV": 0.51}], "formation_energy_with_fermi_level_at_valence_band_top_eV": {"+1": -1.28, "0": 1.94, "-1": 5.25}, "formation_energy_with_fermi_level_in_mid_gap_eV": 0.64, "growth_for_these_energies": {"favours_the_defect": "most", "chemical_potentials_from_elements_at_0_K_eV": {"Ho": -7.58, "Pb": -0.89}, "in_equilibrium_with": ["solid PbTe from the Materials Project", "solid Ho₂Te₄O₁₁ from the Materials Project", "solid Ho₂TeO₆ from the Materials Project"]}, "unpaired_electrons_outside_4f_shells": {"+1": 0, "0": 1, "-1": 0}, "capture_of_a_carrier": {"charge_before": 0, "captures": "hole", "zero_phonon_line_eV": 3.21, "relaxation_energy_eV": 1.36, "mean_phonon_energy_meV": 47, "huang_rhys_factor": 29.2, "classical_barrier_to_nonradiative_capture_eV": 0.63, "emission_peak_if_radiative_eV": 1.85, "emission_width_at_300_K_eV": 0.7}}, "structure": {"cell": {"a": 5.363, "c": 11.998}, "sites": [["Pb", "4a", 0.2442, 0.2441, 0], ["Te", "4a", 0.2497, 0.2562, 0.4913], ["O", "4a", 0.018, 0.6143, 0.3387], ["O", "4a", 0.0634, 0.8801, 0.9521], ["O", "4a", 0.1215, 0.4773, 0.5976]], "relaxed_in": "r²SCAN", "starting_structure": "a calculated one from the Materials Project"}, "ground_state": {"method": "r²SCAN", "program": "our DFT code", "energy_above_hull_meV_per_atom": 0, "magnetic_order": "none"}, "notes_on_the_results": {"notes": ["Aligned by the mean electrostatic potential, HSE06's valence-band top lies 0.46 eV below r²SCAN's, and its conduction-band bottom 0.20 eV above r²SCAN's, whose gap is 3.16 eV with the supercell's settings. These values leave out spin–orbit coupling, which narrows the ground state's gap by 0.19 eV. Unless it is said below, a deep level stays put while those edges move, so its depth changes by that edge's shift.", "At the level (+1/0) the electron is localised in an antibonding orbital around one Te (one with 3 O neighbours). Its energy is taken from the orbital that it fills, in the distorted cell with that orbital empty, since r²SCAN would spread it out, and moves with the conduction-band bottom from r²SCAN to HSE06.", "At a charge of +1, it has 6 O at 2.10 to 2.46 Å, where Pb had 6 O at 2.25 to 2.73 Å, and lies 0.3 Å off the site. At a charge of −1, it has 6 O at 2.09 to 2.45 Å, where Pb had 6 O at 2.25 to 2.73 Å, and lies 0.4 Å off the site, and one O atom has moved 1.1 Å towards the defect's site. At a charge of 0 the defect has the localised electron. 41% of its orbital is on one Te, with 36% in all on three O and 7% on one Ho nearby. The Te's 3 bonds to O, of 1.88 Å, lengthen by between 0.02 and 0.30 Å. The Te moves 0.24 Å relative to those neighbours.", "At a charge of 0 the defect can capture a hole from the valence-band top, which frees 3.21 eV. The atoms then move, by 5.7 amu^½ Å in mass-weighted distance, and give 1.36 eV to phonons, so the emission peaks at 1.85 eV. Of that relaxation, 0.26 eV is the correction for the cell's size, mostly for the ions' polarisation beyond it. The motion and its forces are only those within the cell. By the forces that set off that motion, the phonons' mean energy is 47 meV, and so the Huang–Rhys factor is 29. That makes the band 0.59 eV wide at half its height in the cold, and 0.70 eV at 300 K. The two states' parabolas cross 0.63 eV up, which is the classical barrier to capture without light. Any error in HSE06's gap passes into these energies. Stiff modes rule the phonons' mean energy, so the Huang–Rhys factor is a lower bound. This isn't the light of a transition within Ho's own d or f shells, which wasn't calculated. The hole is taken from its band's edge, though by this method it first traps itself in this crystal, by 0.41 eV, which would lower the zero-phonon line by as much. In our tests in GaN, this method's emission peaks were 0.15 to 0.9 eV too low.", "By this method an electron also traps itself in the perfect crystal, by 0.45 eV, so no more than the rest of its depth binds it to the defect.", "O₂ is taken as no richer than at 1000 K and 1 bar, and all else is at 0 K. With the Fermi level less than 1.28 eV above the valence-band top its energy is below zero, so it would form until it had pushed the Fermi level back.", "By this method, the last electron at a charge of −1 is bound hardly more deeply, if at all, than one that traps itself in the perfect crystal, which gains 0.45 eV with its self-interaction avoided. So it may belong or pass to the host, and that charge may not be stable. The charge 0 is stable by only 0.05 eV, which is within this method's error, so it may not be stable at all. Only the nearest neighbours are listed, so longer bonds may be left out. In such a compound of Pb, HSE06's gap may be too wide as well as too narrow, and the levels' depths err with it. The edges' error also passes into the formation energies of charged states, and of those with a shallow or localised carrier."]}, "run_times": {"this_property": ["Our DFT code, r²SCAN single point (20 atoms, 36 k-points): 16 s on 4 vCPUs (Intel Xeon 6975P-C).", "Our DFT code, HSE06 single point with band energies (20 atoms, 16 k-points, bands at 3 k-points): 86 s on 16 vCPUs (Intel Xeon).", "Our DFT code, r²SCAN single point with band energies (20 atoms, 64 k-points, bands at 4 k-points): 12 s on 4 vCPUs (AMD EPYC 9R45).", "Our DFT code, r²SCAN DFPT Γ-point phonons, permittivity and Born charges with their ground state (20 atoms, 36 k-points, further k-points of its own for the field's response): 4.5 min on 4 vCPUs (Intel Xeon Platinum 8375C).", "pydefect, finite-size charge corrections, 18 runs: 2 to 5 s each on 4 vCPUs (AMD EPYC), summing to 52 s.", "Its runs, timed or not, include those on the perfect crystal, and any on an element, but not those behind its hull of competing phases."]}}